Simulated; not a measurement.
{"formula": "Ba2MnNbS6", "space_group": "Fm-3m", "property": "Bader charges", "method": {"name": "r²SCAN, with Bader's analysis of the density", "program": "our DFT code", "known_error": "In our tests on over 100 crystals, our DFT code's and VASP's mean charges of an element differed by 0.01 e in the median, and by about 0.3 e at most, in perchlorates, where our DFT code's match a calculation with all the electrons."}, "notes": ["A Bader charge is not an oxidation state: in a salt it's usually smaller, and in an alloy it also counts how the atoms share the space.", "Our own script averages the atoms' charges, and gives any maximum of the density on a bond between two like atoms of a non-metal or metalloid to those atoms.", "Electrons between the atoms, as in an electride, count as an atom's unless the density has a maximum there.", "The remaining notes are on the crystal's structure and ground state.", "Without a U, r²SCAN can turn an insulating sulfide or selenide with moments into a metal, as r²SCAN did GaV₄S₈ in our tests, though most such metals had no gap in HSE06 either.", "r²SCAN can give a metal moments that are too large, or that the real one lacks, and can choose the wrong order."], "structure": {"cell": {"a": 9.712}, "sites": [["Ba", "8c", 0.25, 0.25, 0.25], ["Mn", "4a", 0, 0, 0], ["Nb", "4b", 0.5, 0.5, 0.5], ["S", "24e", 0.2495, 0, 0]], "relaxed_in": "r²SCAN", "starting_structure": "a calculated one from the Open Quantum Materials Database"}, "values": {"mean_charges_e": {"Ba": 1.55, "Mn": 1.36, "Nb": 2.04, "S": -1.08}, "mean_basin_volumes_Å3": {"Ba": 26.0, "Mn": 9.7, "Nb": 11.8, "S": 25.9}}, "ground_state": {"method": "r²SCAN", "program": "our DFT code", "energy_above_hull_meV_per_atom": 74, "magnetic_order": "antiferromagnetic"}, "run_times": {"this_property": ["Our DFT code, r²SCAN single point with Bader charges (20 atoms, 216 k-points, spin-polarised): 24 s on 16 vCPUs (AMD EPYC)."]}}